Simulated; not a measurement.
{"formula": "LiCuMgS2", "space_group": "Pccm", "property": "electric field gradients and quadrupole couplings", "method": {"name": "r²SCAN", "program": "dft", "known_error": "In our tests on 74 crystals, 83 quadrupole couplings of various elements lay typically 10% from the measured ones, and within 25% four times in five, though small ones can be far off."}, "notes": ["The gradients are for atoms at rest. Vzz is the tensor's principal value of largest size. A coupling is the size of eQVzz/h, for the isotope's tabulated quadrupole moment Q (Stone, IAEA, INDC(NDS)-0833, 2021).", "The remaining notes are on the crystal's structure and ground state.", "r²SCAN puts Cu's and Ag's filled d levels too high, so such a compound's gap is typically 0.6 to 1.1 eV too narrow, and can close."], "caution": "Some of these results are doubtful; see the notes after them.", "values": {"sites": {"Li": {"Vzz_1e21_V_per_m2": 0.044, "asymmetry": 0.77, "isotope": "7Li", "quadrupole_coupling_size_MHz": 0.042, "highest_NQR_line_MHz": 0.023}, "Cu": {"Vzz_1e21_V_per_m2": -12.6, "asymmetry": 0.26, "Vzz_axis": "towards a neighbouring S", "isotope": "63Cu", "quadrupole_coupling_size_MHz": 67.1, "highest_NQR_line_MHz": 33.9}, "Mg": {"Vzz_1e21_V_per_m2": 0.63, "asymmetry": 0.93, "isotope": "25Mg", "quadrupole_coupling_size_MHz": 3.03, "highest_NQR_line_MHz": 0.81}, "S": {"Vzz_1e21_V_per_m2": -1.93, "asymmetry": 0.72, "isotope": "33S", "quadrupole_coupling_size_MHz": 3.24, "highest_NQR_line_MHz": 1.75}}}, "structure": {"cell": {"a": 5.349, "b": 5.668, "c": 6.347}, "sites": [["Li", "2e", 0, 0, 0.25], ["Cu", "2d", 0.5, 0, 0], ["Mg", "2h", 0.5, 0.5, 0.25], ["S", "4q", 0.2326, 0.2767, 0]], "relaxed_in": "r²SCAN", "starting_structure": "a calculated one from the Alexandria database"}, "ground_state": {"method": "r²SCAN", "program": "dft", "energy_above_hull_meV_per_atom": 87, "magnetic_order": "none"}, "notes_on_the_results": {"notes": ["By Löwdin's projections, Cu's d orbitals hold 9.79 electrons, and dxy + dx²−y² − (dxz + dyz)/2 − dz² is +0.17, with z along the axis of Vzz. These counts move charge from anions to cations, so they compare only between sites with like neighbours, and to about 0.03 electron. A positive imbalance makes Vzz more positive, but uneven p orbitals, which aren't counted, often outweigh it.", "Where the asymmetry is near 1, Vzz's sign and axis say little."]}, "run_times": {"this_property": ["r²SCAN single point with electric field gradients (10 atoms, 200 k-points): 5 s on 4 vCPUs (AMD EPYC).", "r²SCAN single point (10 atoms, 200 k-points): 7 s on 4 vCPUs (AMD EPYC).", "Together these used 48 vCPU-seconds."]}}